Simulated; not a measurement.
{"formula": "Ba2ZnHfS5", "space_group": "Cmc2_1", "property": "band gap", "method": {"name": "HSE06, without phonons or spin–orbit coupling, but for the values that name the coupling", "program": "dft", "known_error": "In our tests on 150 semiconductors to which it gave 1 to 4 eV, HSE06 missed the measured gap by 0.3 eV on average, and was up to about 1 eV too narrow in ionic ones."}, "notes": ["The change that spin–orbit coupling makes to the gap is from HSE06 made self-consistent with it.", "Coordinates of k are in the reciprocal axes of the conventional cell."], "structure": {"cell": {"a": 3.94, "b": 17.849, "c": 12.592}, "sites": [["Ba", "4a", 0, 0.1128, 0], ["Ba", "4a", 0, 0.1273, 0.3781], ["Zn", "4a", 0, 0.443, 0.2429], ["Hf", "4a", 0, 0.2086, 0.6736], ["S", "4a", 0, 0.0627, 0.6437], ["S", "4a", 0, 0.2881, 0.0408], ["S", "4a", 0, 0.3063, 0.3105], ["S", "4a", 0, 0.3457, 0.6857], ["S", "4a", 0, 0.499, 0.4028]], "relaxed_in": "r²SCAN+rVV10", "starting_structure": "a calculated one from the Alexandria database"}, "values": {"band_gap_eV": 1.92, "gap_type": "indirect", "valence_top_at": "Γ", "conduction_bottom_at": "zone-boundary point k = (0, 1, 0)", "least_direct_gap_eV": 2.03, "least_direct_gap_at": "Γ", "band_gap_with_spin_orbit_eV": 1.9, "least_direct_gap_with_spin_orbit_eV": 2.01}, "ground_state": {"method": "r²SCAN+rVV10", "program": "dft", "energy_above_hull_meV_per_atom": 33, "band_gap_eV": 1.32, "band_gap_with_spin_orbit_eV": 1.31, "magnetic_order": "none"}, "run_times": {"this_property": ["HSE06 single point with band energies (18 atoms, 60 k-points, bands at 2 k-points): 43 s on 32 vCPUs (AMD EPYC).", "HSE06 single point with band energies (18 atoms, 10 k-points, bands at 1 k-point): 25 s on 16 vCPUs (AMD EPYC).", "HSE06+SOC single point with band energies (18 atoms, 10 k-points, bands at 1 k-point): 2.1 min on 32 vCPUs (AMD EPYC).", "Together these used 97 vCPU-minutes."]}}